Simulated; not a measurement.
{"formula": "V2AlC", "space_group": "R3m", "property": "relaxed structure and formation energy", "method": {"name": "r²SCAN", "program": "dft", "known_error": "On alloys and other crystals with few anions or none in our tests, it missed measured formation enthalpies by 0.05 eV per atom and volumes by 1.5% on average. Its competing phases and elements may have used any of our builds. Put on one zero, their energies agreed within 0.13 meV per atom in nine of ten, but about one magnetic run in fifty ended in another state."}, "notes": ["A learned potential took the relaxation's first steps, and DFT finished it. No distortion of lower symmetry was looked for, except any that an order of spins or orbitals brings, so the crystal may be unstable against one.", "In our tests the cohesive energies of 22 transition metals missed by 0.4 eV per atom on average, and a compound carries its elements' errors in proportion.", "The states at the Fermi level are averaged over about 0.1 eV.", "A label such as V1 counts that element's sites, in the structure's order.", "The formation energy is relative to bcc V, fcc Al and graphite."], "values": {"formation_energy_eV_per_atom": -0.574, "energy_above_hull_meV_per_atom": 16, "cohesive_energy_eV_per_atom": 5.71, "band_gap_eV": 0.0, "states_at_fermi_level_per_eV_per_atom": 0.59, "unenhanced_sommerfeld_coefficient_mJ_per_K2_per_mol_of_atoms": 1.39, "density_g_per_cm3": 4.94, "volume_Å3_per_atom": 11.83, "magnetic_order": "none", "dimensions_of_bonding": 3, "is_polar": true, "nearest_neighbours_Å": {"V–C": 2.01, "V–Al": 2.72}, "neighbours": {"V1": "3 C at 2.01 Å, 3 Al at 2.72 Å and 9 V (3 at 2.80 and 6 at 2.88 Å)", "V2": "3 C at 2.01 Å, 3 Al at 2.74 Å and 9 V (3 at 2.80 and 6 at 2.88 Å)", "Al": "6 V (3 at 2.72 and 3 at 2.74 Å) and 6 Al at 2.88 Å", "C": "6 V at 2.01 Å [CV₆ octahedron]"}, "lowest_mixture_of_other_formulas": [{"formula": "V12Al3C8", "space_group": "P6_3/mcm", "share_of_atoms": 0.719, "formation_energy_eV_per_atom": -0.636, "structure_is_from": "the Materials Project"}, {"formula": "VAl", "space_group": "P2_1/m", "share_of_atoms": 0.219, "formation_energy_eV_per_atom": -0.351, "structure_is_from": "OQMD"}, {"formula": "VAl3", "space_group": "I4/mmm", "share_of_atoms": 0.062, "formation_energy_eV_per_atom": -0.336, "structure_is_from": "the Materials Project"}], "energy_above_that_mixture_meV_per_atom": -19}, "measured": ["Measured on V2AlC (MAX phase, P63/mmc): Sommerfeld coefficient 2.27 mJ/(K²·mol of atoms) (low-temperature heat capacity).", "Measured on V2AlC (MAX phase, P63/mmc): band gap 0 eV (a metal, no gap).", "Measured on V2AlC (MAX phase, P63/mmc): density 4.87 g/cm³ (single crystal, theoretical density from lattice constants).", "Measured on V2AlC (P63/mmc): density 4.81 g/cm³ (polycrystal).", "Measured on V2AlC (P63/mmc): density 4.87 g/cm³ (theoretical density from lattice parameters).", "Measured on V2AlC (P63/mmc): formation enthalpy -188 kJ/mol, or -0.488 eV per atom (give or take 0.037, at 298 K, from a reaction's equilibrium temperature)."], "structure": {"cell": {"a": 2.881, "c": 19.746}, "sites": [["V", "3a", 0, 0, 0], ["V", "3a", 0, 0, 0.2194], ["Al", "3a", 0, 0, 0.4424], ["C", "3a", 0, 0, 0.6099]], "relaxed_in": "r²SCAN", "before_relaxation": {"source": "a calculated one from the Alexandria database", "space_group": "R3m", "cell": {"a": 2.908, "c": 19.767}, "sites": [["V", "3a", 0, 0, 0], ["V", "3a", 0, 0, 0.22], ["Al", "3a", 0, 0, 0.4428], ["C", "3a", 0, 0, 0.6103]]}}, "notes_on_the_results": {"notes": ["The hull is built from a list of measured and predicted phases of these elements, in the same method. Most of those were relaxed by a learned potential and then loosely by DFT, which in a few left the potential's cell as it was. Where a further search of such a phase's structure and magnetic order ended lower and lowers the hull, that result counts.", "The crystal lies 16 meV per atom above another structure of this formula, one from the Materials Project in space group P6_3/mmc. That structure has a formation energy of −0.590 eV per atom and 11.8 Å³ per atom, and is listed with 8 atoms in its primitive cell. On its own mesh of k-points, that structure's gap is zero in r²SCAN. The Materials Project or the COD lists a sample in that space group.", "No lower state came from starting with parallel or opposed spins."]}, "run_times": {"relaxation_and_ground_state": ["The learned potential PET-OMat, first guess at the structure, which DFT may not use (4 atoms): 9 s on 4 vCPUs (AMD EPYC).", "r²SCAN single point, 11 runs: from 5 s (4 atoms, 722 k-points, light settings) to 25 s (8 atoms, 392 k-points, spin-polarised, light settings) on 4 vCPUs, summing to 2.0 min.", "r²SCAN relaxation (4 atoms, 1,024 k-points, 6 steps): 11 s on 4 vCPUs (AMD EPYC).", "r²SCAN relaxation (4 atoms, 5,488 k-points, 5 steps): 12 s on 16 vCPUs (AMD EPYC).", "r²SCAN single point with band energies (4 atoms, 968 k-points, bands at 525 k-points): 23 s on 4 vCPUs (Intel Xeon).", "Together these used 14 vCPU-minutes."]}}